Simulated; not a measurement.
{"formula": "Te", "space_group": "R-3", "property": "self-trapping of a carrier as a small polaron", "of": {"carrier": "electron"}, "method": {"name": "r²SCAN+rVV10 supercell at one k-point, searched from several distortions in PBEsol, with the carrier's self-interaction avoided by taking its energy from an orbital of the distorted, neutral cell and its forces from a run with a twentieth of it", "program": "VASP 6.6.1, with our DFT code for the permittivities", "known_error": "In 34 cases in oxides and halides, of which only three were free holes, it agreed with measurement on whether a carrier traps itself."}, "notes": ["The values leave out spin–orbit coupling.", "The remaining notes are on the crystal's structure and ground state.", "Without spin–orbit coupling, a narrow gap in r²SCAN+rVV10 of a compound of Sb, Te, Hg or Tl can be too wide as well as too narrow."], "values": {"trapping_energy_eV": 0.0}, "structure": {"cell": {"a": 12.228, "c": 4.813}, "sites": [["Te", "18f", 0.0377, 0.2191, 0.1476]], "relaxed_in": "r²SCAN+rVV10", "starting_structure": "a calculated one from the Alexandria database"}, "ground_state": {"method": "r²SCAN+rVV10", "program": "our DFT code", "energy_above_hull_meV_per_atom": 27, "magnetic_order": "none"}, "notes_on_the_results": {"notes": ["The supercell has 48 atoms, and its images lie 12.2 Å apart. In that cell, at one mean-value k-point, away from Γ, VASP relaxed one starting distortion with PBEsol, in which it never bound the electron, and then that one with r²SCAN+rVV10. In r²SCAN+rVV10, at that k-point, the undistorted cell's lowest empty orbital is 100% on Te, counting only what lies within spheres about the atoms, which would miss much of it if it is s-like.", "No self-trapped electron was found. From the likeliest starting structure it spread too far to count as localised in both functionals, even when the forces that it exerts on the atoms were artificially increased. So the trapping energy is given as 0. A large polaron, wider than the cell, isn't ruled out.", "The remaining notes are on the crystal's structure and ground state.", "The crystal lies 27 meV per atom above another structure of this formula, a measured one (COD 9008580) in space group P3_221, whose strongest bonds, judged by their lengths, form chains."]}, "run_times": {"this_property": ["Our DFT code, r²SCAN single point, 2 runs (6 atoms): 6 s (54 k-points) and 9 s (200 k-points) on 4 vCPUs (AMD EPYC).", "Our DFT code, r²SCAN single point with band energies, 6 runs (6 atoms, 112 k-points): from 7 s (bands at 23 k-points) to 18 s (bands at 135 k-points) on 4 vCPUs (AMD EPYC), summing to 63 s.", "Our DFT code, r²SCAN DFPT Γ-point phonons, permittivity and Born charges with their ground state (6 atoms, 200 k-points, 2,048-point k-mesh for the density and further k-points of its own for the field's response): 2.1 min on 16 vCPUs (AMD EPYC)."]}}